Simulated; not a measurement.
{"formula": "Ba5In4Te4Se7", "space_group": "Imm2", "property": "electric field gradients and quadrupole couplings", "method": {"name": "r²SCAN+rVV10", "program": "dft", "known_error": "In our tests on 74 crystals, 83 quadrupole couplings of various elements lay typically 10% from the measured ones, and within 25% four times in five, though small ones can be far off."}, "notes": ["The gradients are for atoms at rest. Vzz is the tensor's principal value of largest size. A coupling is the size of eQVzz/h, for the isotope's tabulated quadrupole moment Q (Stone, IAEA, INDC(NDS)-0833, 2021). A site's number counts its element's sites in the structure's order.", "Spin–orbit coupling is left out, which can move the gradients at and beside In and Te. In our tests it moved some heavy elements' by next to nothing, and Bi's in Bi₂Se₃ by over half.", "The remaining notes are on the crystal's structure and ground state.", "The gap in r²SCAN+rVV10 is typically 20 to 30% too narrow, by our tests."], "caution": "Some of these results are doubtful; see the notes after them.", "values": {"sites": {"Ba1": {"Vzz_1e21_V_per_m2": -6.7, "asymmetry": 0.42, "isotope": "137Ba", "quadrupole_coupling_size_MHz": 38.2, "highest_NQR_line_MHz": 19.7}, "Ba2": {"Vzz_1e21_V_per_m2": -5.41, "asymmetry": 0.66, "isotope": "137Ba", "quadrupole_coupling_size_MHz": 30.9, "highest_NQR_line_MHz": 16.5}, "Ba3": {"Vzz_1e21_V_per_m2": 6.88, "asymmetry": 0.72, "isotope": "137Ba", "quadrupole_coupling_size_MHz": 39.2, "highest_NQR_line_MHz": 21.2}, "In1": {"Vzz_1e21_V_per_m2": 6.56, "asymmetry": 0.72, "Vzz_axis": "along a", "isotope": "115In", "quadrupole_coupling_size_MHz": 122, "highest_NQR_line_MHz": 19.5}, "In2": {"Vzz_1e21_V_per_m2": -2.84, "asymmetry": 0.84, "Vzz_axis": "towards a neighbouring Se", "isotope": "115In", "quadrupole_coupling_size_MHz": 53.0, "highest_NQR_line_MHz": 8.3}, "Te1": {"Vzz_1e21_V_per_m2": -33.6, "asymmetry": 0.6}, "Te2": {"Vzz_1e21_V_per_m2": -34.8, "asymmetry": 0.63}, "Se1": {"Vzz_1e21_V_per_m2": -22.6, "asymmetry": 0.68}, "Se2": {"Vzz_1e21_V_per_m2": 23.9, "asymmetry": 0.18}, "Se3": {"Vzz_1e21_V_per_m2": 20.3, "asymmetry": 0.19}, "Se4": {"Vzz_1e21_V_per_m2": 22.7, "asymmetry": 0.05}}}, "structure": {"cell": {"a": 4.471, "b": 39.996, "c": 7.602}, "sites": [["Ba", "2a", 0, 0, 0], ["Ba", "4d", 0, 0.1145, 0.1456], ["Ba", "4d", 0, 0.1877, 0.6453], ["In", "4d", 0, 0.3005, 0.6178], ["In", "4d", 0, 0.444, 0.0077], ["Te", "4d", 0, 0.0907, 0.6391], ["Te", "4d", 0, 0.2409, 0.0494], ["Se", "2b", 0, 0.5, 0.1811], ["Se", "4d", 0, 0.3405, 0.8785], ["Se", "4d", 0, 0.3476, 0.3851], ["Se", "4d", 0, 0.4468, 0.6667]], "relaxed_in": "r²SCAN+rVV10", "starting_structure": "a guess, made by putting other elements into another crystal's structure, and relaxing or resizing it with learned potentials"}, "ground_state": {"method": "r²SCAN+rVV10", "program": "dft", "energy_above_hull_meV_per_atom": 1, "magnetic_order": "none"}, "notes_on_the_results": {"notes": ["By Löwdin's projections, In1's p orbital along the axis of Vzz holds 0.57 electrons, and the two across it 0.58 each on average; In2's p orbital along the axis of Vzz holds 0.56 electrons, and the two across it 0.56 each on average. These counts move charge from anions to cations, so they compare only between sites with like neighbours, and to about 0.03 electron. In our tests an imbalance of under 0.2 electron followed the gradient poorly.", "Where the asymmetry is near 1, Vzz's sign and axis say little."]}, "run_times": {"this_property": ["r²SCAN+rVV10 single point with electric field gradients (20 atoms, 80 k-points): 42 s on 16 vCPUs (AMD EPYC).", "r²SCAN+rVV10 single point (20 atoms, 80 k-points): 54 s on 16 vCPUs (AMD EPYC).", "Together these used 26 vCPU-minutes."]}}